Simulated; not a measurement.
{"formula": "BaLaAuSe2S", "space_group": "Cmcm", "property": "Seebeck coefficient against doping and temperature", "of": {"carriers": "holes"}, "method": {"name": "Boltzmann equation at a constant relaxation time, on r²SCAN's bands with spin–orbit coupling and without rVV10", "program": "The DFT code and BoltzTraP2 26.3.1", "known_error": "In our only tests with gaps over 1 eV in r²SCAN, on three oxides and TiCoSb, whose gaps reach 2.2 eV, it fell short of all 14 measured coefficients, typically by a third. Our checks add no k-points between the lines that a note describes, so a value can occasionally be off by several times what they show, above all where many bands cross near an edge, as in a supercell."}, "notes": ["Each mass is that of one parabolic band with as many holes and the same conductivity or Seebeck coefficient.", "The values without an axis are for grains of all orientations side by side.", "While one sign of carrier conducts, the coefficient depends on how the relaxation time changes with energy, and not on its length. The second set of values has scattering in proportion to the density of states, which in doped crystals missed measurements by more, nearly always falling short, and sometimes had the wrong sign.", "Doping only moves the Fermi level in the static crystal's bands, which is crude at 10²¹ per cm³. Phonon drag and polarons are left out, and whether the crystal can be so doped or so heated isn't calculated.", "The remaining notes are on the crystal's structure and ground state.", "The gap in r²SCAN+rVV10 is typically 20 to 30% too narrow, by our tests."], "structure": {"cell": {"a": 4.298, "b": 13.997, "c": 10.786}, "sites": [["Ba", "4c", 0, 0.2602, 0.25], ["La", "4a", 0, 0, 0], ["Au", "4c", 0, 0.53, 0.25], ["Se", "8f", 0, 0.3543, 0.5596], ["S", "4c", 0, 0.9251, 0.25]], "relaxed_in": "r²SCAN+rVV10", "starting_structure": "a calculated one from the Open Quantum Materials Database"}, "values": {"net_doping_per_cm3": [1e+18, 1e+19, 1e+20, 1e+21], "seebeck_coefficient_microvolt_per_K": {"300 K": [448, 257, 110, 61], "600 K": [586, 390, 216, 111], "900 K": [682, 485, 297, 151]}, "seebeck_coefficient_with_scattering_by_density_of_states_microvolt_per_K": {"300 K": [379, 187, 39, 6], "600 K": [484, 288, 108, 13], "900 K": [560, 363, 174, 37]}, "seebeck_coefficient_by_axis_microvolt_per_K": {"a": {"300 K": [436, 244, 94, 62], "600 K": [565, 370, 197, 106], "900 K": [663, 466, 280, 142]}, "b": {"300 K": [468, 277, 132, 66], "600 K": [616, 420, 243, 113], "900 K": [700, 503, 312, 147]}, "c": {"300 K": [468, 277, 126, 44], "600 K": [600, 403, 224, 120], "900 K": [700, 503, 315, 178]}}, "conductivity_over_relaxation_time_1e18_per_ohm_m_s": {"300 K": [0.041, 0.39, 3.0, 18], "600 K": [0.028, 0.28, 2.4, 17], "900 K": [0.021, 0.2, 1.9, 15]}, "conductivity_over_relaxation_time_by_axis_1e18_per_ohm_m_s": {"a": {"300 K": [0.076, 0.72, 5.0, 24], "600 K": [0.046, 0.45, 3.7, 22], "900 K": [0.03, 0.3, 2.8, 20]}, "b": {"300 K": [0.028, 0.27, 2.5, 21], "600 K": [0.024, 0.23, 2.2, 19], "900 K": [0.02, 0.2, 1.9, 16]}, "c": {"300 K": [0.018, 0.18, 1.6, 9.0], "600 K": [0.015, 0.15, 1.3, 9.0], "900 K": [0.012, 0.11, 1.1, 8.9]}}, "undoped_seebeck_coefficient_microvolt_per_K": {"900 K": -229}, "undoped_seebeck_coefficient_with_scattering_by_density_of_states_microvolt_per_K": {"900 K": -101}, "undoped_seebeck_coefficient_by_axis_microvolt_per_K": {"a": {"900 K": -299}, "b": {"900 K": 19}, "c": {"900 K": -352}}, "undoped_conductivity_over_relaxation_time_1e18_per_ohm_m_s": {"900 K": 0.00015}, "undoped_conductivity_over_relaxation_time_by_axis_1e18_per_ohm_m_s": {"a": {"900 K": 0.00024}, "b": {"900 K": 0.00012}, "c": {"900 K": 0.0001}}, "undoped_carriers_of_each_sign_per_cm3": {"900 K": 3000000000000000.0}, "fermi_level_below_the_valence_band_top_eV": {"300 K": [-0.07, -0.01, 0.08, 0.25], "600 K": [-0.22, -0.09, 0.04, 0.23], "900 K": [-0.4, -0.22, -0.04, 0.19]}, "conductivity_mass_in_electron_masses": {"300 K": [0.69, 0.72, 0.93, 1.6], "600 K": [1.0, 1.0, 1.2, 1.7], "900 K": [1.4, 1.4, 1.5, 1.9]}, "seebeck_mass_in_electron_masses": {"300 K": [0.7, 0.72, 0.87, 2.1], "600 K": [1.0, 1.0, 1.2, 2.0], "900 K": [1.4, 1.4, 1.5, 2.1]}, "highest_power_factor_over_relaxation_time_1e10_W_per_m_K2_s": {"300 K": 6.5, "600 K": 20, "900 K": 34}, "doping_at_that_power_factor_per_cm3": {"300 K": 1e+21, "600 K": 1e+21, "900 K": 1e+21}, "seebeck_coefficient_at_that_power_factor_microvolt_per_K": {"300 K": 61, "600 K": 111, "900 K": 151}, "with_a_coefficient_of_at_least_100_microvolt_per_K": {"highest_power_factor_over_relaxation_time_1e10_W_per_m_K2_s": {"300 K": 3.7}, "doping_at_that_power_factor_per_cm3": {"300 K": 1e+20}, "seebeck_coefficient_at_that_power_factor_microvolt_per_K": {"300 K": 101}}, "gap_of_these_bands_eV": 1.71}, "ground_state": {"method": "r²SCAN+rVV10", "program": "dft", "energy_above_hull_meV_per_atom": 16, "magnetic_order": "none"}, "notes_on_the_results": {"notes": ["The bands have a gap of 1.71 eV, against a gap of 1.73 eV without spin–orbit coupling. r²SCAN puts empty f bands too low and filled ones too high, so these results would be unreliable if the narrow f bands of La lay near a band edge, which this calculation doesn't tell.", "Within 0.3 eV of their top, the valence bands have maxima at Γ (one valley), at Γ (one valley, 0.16 eV lower), at Γ (one valley, 0.21 eV lower) and at the zone-boundary point k = (0, 0, 0.5) (one valley, 0.30 eV lower). Here k is in the reciprocal axes of the conventional cell. Valleys with a barrier of under 15 meV between them count as one. Where two bands cross, the interpolation can make the crossing look like a valley.", "The sums count the calculated bands' states within 1.2 eV of the band edges, with BoltzTraP2's limit on the Fermi function's argument (fd._FD_XMAX) set to 60. For the second set, our script finds the mean squared velocity at each energy in bins of 0.005 meV, on up to eight randomly shifted k-meshes.", "BoltzTraP2 interpolated the bands from 341 k-points that symmetry leaves distinct, and misses further points near the edges by about 1 meV. The crystal's lattice planes lie up to 10.8 Å apart, so each k-point near a band edge was put on a line of 12 across the zone, at right angles to those planes. As a check, the sums were repeated with lines of half as many, and with a Fourier series that is smoother from one line to the next, each time with other random shifts. That changes the given tables of Seebeck coefficients and conductivities by 3% or less, with a coefficient's size taken as at least 86 μV/K and at most 500.", "The undoped values hang on the gap, and the coefficient above all on the assumption that electrons and holes have the same relaxation time. At 900 K they hold only for a perfect crystal, since a real one's defects can outnumber so few carriers. At 300 and 600 K so few carriers cross the gap that they aren't given.", "The highest power factor is sought among the dopings of 10¹⁷ to 10²¹ per cm³ that give the coefficient the carriers' own sign, and leave the Fermi level within 0.5 eV of the gap. At 300, 600 and 900 K it is still rising at one of those limits. At 300 K its coefficient is under 100 μV/K in size, so the carriers' own conduction of heat would leave a poor thermoelectric."]}, "run_times": {"this_property": ["r²SCAN single point, 2 runs (12 atoms): 14 s (48 k-points) and 25 s (144 k-points) on 4 vCPUs (AMD EPYC).", "r²SCAN single point with band energies (12 atoms, 48 k-points, bands at 52 k-points): 10 s on 16 vCPUs (AMD EPYC).", "r²SCAN single point with band energies (12 atoms, 48 k-points, bands at 8 k-points): 17 s on 4 vCPUs (AMD EPYC).", "r²SCAN+SOC single point with band energies, 3 runs (12 atoms, 48 k-points): from 17 s (bands at 34 k-points) to 47 s (bands at 79 k-points) on 16 vCPUs (AMD EPYC), summing to 96 s.", "r²SCAN+SOC single point with band energies (12 atoms, 48 k-points, bands at 220 k-points): 99 s on 16 vCPUs (Intel Xeon).", "BoltzTraP2, band interpolation and Boltzmann transport, 3 runs (12 atoms, 13 bands): from 10 s to 14 s (both of those: 341 irreducible k-points) on 4 vCPUs (AMD EPYC), summing to 36 s.", "BoltzTraP2, band interpolation and search for valleys (12 atoms, 13 bands, 127 irreducible k-points): 3 s on 4 vCPUs (AMD EPYC).", "Together these used 61 vCPU-minutes."]}}